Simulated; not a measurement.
{"formula": "InF3", "space_group": "R-3c", "property": "relaxed structure and ground state", "method": {"name": "PBE", "program": "dft", "in_general": "The crystal is relaxed with density functional theory in a plane-wave PAW code, using PBE, a GGA functional, with spin. DFT starts from a learned potential's guess (PET-MAD or PET-OMat) where that lies near the starting structure, and from the starting structure too where the guess goes far. A few collinear magnetic orders are tried wherever a moment survives, and the relaxation keeps the starting symmetry unless such an order lowers it. All this is at 0 K, for perfectly ordered crystals, without zero-point energy, spin–orbit coupling, a Hubbard U or long-range dispersion forces."}, "structure": {"cell": {"a": 5.589, "c": 14.569}, "sites": [["In", "6b", 0, 0, 0], ["F", "18e", 0.3948, 0, 0.25]], "relaxed_in": "PBE", "starting_structure": "a measured one from the Crystallography Open Database", "before_relaxation": {"space_group": "R-3c", "cell": {"a": 5.41, "c": 14.377}, "sites": [["In", "6b", 0, 0, 0], ["F", "18e", 0.3916, 0, 0.25]]}}, "values": {"volume_Å3_per_atom": 16.42, "density_g_per_cm3": 4.34, "formation_energy_eV_per_atom": -2.491, "band_gap_eV": 4.01, "least_direct_gap_eV": 4.01, "magnetic_order": "none"}, "measured": ["Measured at an unlisted temperature: a = 5.410 Å and c = 14.377 Å (Hoppe and Kissel, Journal of Fluorine Chemistry 24, 327, 1984; COD 1535574). The relaxed volume is 8.2% larger. In the measured cell, the relaxed fractional coordinates put every atom within 0.02 Å of its measured place."], "notes_on_the_results": {"notes": ["Relaxed InF₃: space group R-3c, 8 atoms in the primitive cell, 16.42 Å³ per atom, 4.34 g/cm³", "Neighbours: In has 6 F at 2.10 Å [InF₆ octahedron]. F has 2 In at 2.10 Å (148° apart).", "DFT ends in this structure both from the starting structure and from a learned potential's guess.", "Formation energy: −2.491 eV per atom, from tetragonal In (space group I4/mmm) and F₂ molecules.", "Magnetism: no moments survive from a start with parallel spins.", "Band gap (PBE): 4.01 eV, direct, at Γ. The valence bands are as high at the zone-boundary point k = (0, 0.5, 1), to within 0.01 eV. Here k is in the reciprocal axes of the conventional cell."]}, "run_times": {"this_calculation": ["PBE single point, 3 runs (8 atoms): from 2 s (7×7×7 k-mesh) to 3 s (108 k-points, spin-polarised) on 4 vCPUs (AMD EPYC), summing to 8 s.", "PBE relaxation, 3 runs (8 atoms): from 2 s (4×4×4 k-mesh, 2 steps) to 18 s (108 k-points, 10 steps) on 4 vCPUs, summing to 28 s.", "PBE single point with band energies, 2 runs (8 atoms, 4×4×4 k-mesh): 1 s (bands at 9 k-points) and 2 s (bands at 60 k-points) on 4 vCPUs (AMD EPYC).", "Together these used 2.6 vCPU-minutes."]}}